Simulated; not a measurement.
{"formula": "BaMoO4", "space_group": "P2_1/m", "property": "lattice thermal conductivity", "of": {"temperature_K": 300}, "method": {"name": "harmonic phonons by finite displacements in r²SCAN", "program": "Our DFT code for the forces and phonopy 4.13 for the interpolation, with our own scripts for the force constants and sums", "known_error": "In our tests of r²SCAN, 11 of 136 crystals with a measured structure had an imaginary mode, and in 7 crystals whose lowest mode was at 20i to 73i cm⁻¹, VASP's lay within 9 cm⁻¹ of it."}, "notes": ["Wavevectors q are in the reciprocal axes of the conventional cell.", "The remaining notes are on the crystal's structure and ground state.", "In a wide-gap oxide of Ti, V, Nb, Ta, Mo or W, the gap in r²SCAN is typically 0 to 15% below the measured edge of absorption, by our tests."], "caution": "The crystal's structure or ground state is in some doubt; see the notes after the results.", "values": {"conductivity_W_per_m_K": null}, "structure": {"cell": {"a": 4.746, "b": 5.871, "c": 7.492, "beta": 98.77}, "sites": [["Ba", "2e", 0.1579, 0.25, 0.3157], ["Mo", "2e", 0.4341, 0.25, 0.789], ["O", "2e", 0.3615, 0.25, 0.012], ["O", "2e", 0.8044, 0.25, 0.7893], ["O", "4f", 0.3055, 0.0088, 0.6559]], "relaxed_in": "r²SCAN", "starting_structure": "a calculated one from the Alexandria database"}, "ground_state": {"method": "r²SCAN", "program": "our DFT code", "energy_above_hull_meV_per_atom": 55, "magnetic_order": "none"}, "notes_on_the_results": {"notes": ["No conductivity was calculated, since the Boltzmann equation needs every phonon to be real.", "There are imaginary modes at 1 of the 10 wavevectors that were calculated. The lowest calculated mode is 14i cm⁻¹ at q = (1/2, 0, 0). It has 39% of its kinetic energy on Ba, 38% on O and 24% on Mo, and moves the atoms mostly along c. O moves furthest. So the crystal would probably distort at 0 K, unless zero-point motion prevents it. Heat can make such a structure stable, which harmonic phonons can't show.", "The remaining notes are on the crystal's structure and ground state.", "The crystal lies 55 meV per atom above another structure of this formula, a measured one (COD 2300459) in space group I4_1/a."]}, "run_times": {"this_property": ["Our DFT code, r²SCAN single point, 92 runs: from 8 s (12 atoms, 48 k-points) to 28 s (24 atoms, 24 k-points) on 4 vCPUs (AMD EPYC), summing to 29 min.", "Our DFT code, r²SCAN single point, 36 runs (48 atoms, 12 k-points): 9 to 18 s each on 16 vCPUs (AMD EPYC), summing to 8.7 min.", "Our DFT code, r²SCAN DFPT permittivity and Born charges with their ground state (12 atoms, 40 k-points, further k-points of its own for the field's response): 9 s on 16 vCPUs (AMD EPYC).", "phonopy, phonon spectrum and thermal properties from given force constants (12 atoms): 4 s on 4 vCPUs (Intel Xeon).", "phonopy, phonon density of states from given force constants (12 atoms): 3 s on 4 vCPUs (Intel Xeon).", "Together these used 4.3 vCPU-hours."]}}